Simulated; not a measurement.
{"formula": "TbPO4", "space_group": "I4_1/amd", "property": "the optical frequencies, with the atoms that move in each", "method": {"name": "lattice dynamics at Γ, starting from the crystal as relaxed in HSE06+D3", "program": "our DFT code", "run_in": "HSE06+D3", "as_run": ["Our DFT code calculated the vibrations at Γ by perturbation theory in HSE06+D3, for the relaxed crystal."], "in_general": "The harmonic frequencies at the zone centre of the primitive cell are calculated in the ground state's own method and magnetic order, for a metal or an insulator. They leave out the longitudinal shift, anharmonicity and the rest of the zone, so they can't show that a crystal is stable. Against 15 or more crystals' measurements, r²SCAN's and HSE06's highest frequency was typically 2 or 3% off, more if soft. Our DFT code gives the force constants, or VASP the forces on displaced atoms, from which our own scripts take them. The scripts impose the crystal's symmetry and the acoustic sum rule, and find the modes.", "caveats": ["Our PAW files hold the 4f electrons of Tb in the core, as those of a trivalent ion, so its 4f moments and levels are left out unless a method treats that shell by name."]}, "notes": ["Our DFT code calculated the vibrations at Γ by perturbation theory in HSE06+D3, for the relaxed crystal."], "structure": {"origin_choice": 2, "cell": {"a": 6.877, "c": 6.014}, "sites": [["Tb", "4a", 0, 0.75, 0.125], ["P", "4b", 0, 0.25, 0.375], ["O", "16h", 0, 0.0753, 0.2163]], "relaxed_in": "HSE06+D3", "starting_structure": "a measured one from the Crystallography Open Database"}, "values": {"lowest_optical_vibration_at_Γ_in_cm⁻¹": 110, "highest_vibration_at_Γ_without_the_longitudinal_shift_in_cm⁻¹": 1089}, "notes_on_the_results": {"notes": ["Optical vibrations at Γ in cm⁻¹, each with the element that has the largest share of its kinetic energy: 110 (100% O), 134 (×2, 68% Tb), 146 (92% Tb), 187 (×2, 68% O), 204 (×2, 50% O), 226 (100% O), 277 (54% O), 303 (×2, 73% O), 305 (65% O), 330 (100% O), 338 (×2, 95% O), 419 (100% O), 490 (100% O), 522 (×2, 71% O), 563 (100% O), 582 (×2, 78% O), 636 (66% O), 660 (71% O), 1012 (100% O), 1020 (×2, 59% O), 1025 (100% O), 1048 (×2, 59% O), 1089 (55% O), 1089 (60% O). In a polar crystal these are the transverse frequencies.", "Each element's frequency in cm⁻¹, if one of its atoms moved in every primitive cell, all in step, with the other atoms held, as a root mean square over sites and directions: Tb 161, P 753 and O 610. The root mean square of all the frequencies at Γ, with the three acoustic ones as zero, is 589 cm⁻¹."]}, "run_times": {"this_calculation": ["Our DFT code, HSE06+D3 DFPT Γ-point phonons with their ground state (12 atoms, 4×4×4 k-mesh): 7.0 min on 16 vCPUs (AMD EPYC)."]}}